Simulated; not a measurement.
{"formula": "TaVRuGa", "space_group": "F-43m", "property": "plasma frequency and Fermi velocity", "method": {"name": "r²SCAN", "program": "The DFT code and BoltzTraP2 26.3.1", "known_error": "In our tests on 28 metals, its plasma frequencies missed the measured ones by 13% in the median and were mostly too high, most of all in the magnets Fe and FeSn, at 1.7 and 2.6 times the measured."}, "notes": ["BoltzTraP2 interpolated the bands from 120 irreducible k-points. The sums over the Fermi surface are at 300 K, without spin–orbit coupling. The plasma frequency is Drude's, unscreened. All electrons are taken to have one mean free path λ, which isn't calculated. Correlations that make electrons heavier are left out.", "These are the figures of the magnetic order that is given, and can change much with that order.", "The remaining notes are on the crystal's structure and ground state.", "r²SCAN can give a metal moments that are too large, or that the real one lacks, and can choose the wrong order."], "caution": "Some of these results are doubtful; see the notes after them.", "values": {"plasma_frequency_eV": 1.33, "rms_fermi_velocity_1e5_m_per_s": 3.05, "resistivity_times_mean_free_path_1e-16_ohm_m2": 87.8, "spin_polarisation_of_current_percent": 2}, "structure": {"cell": {"a": 6.203}, "sites": [["Ta", "4a", 0, 0, 0], ["V", "4c", 0.25, 0.25, 0.25], ["Ru", "4d", 0.75, 0.75, 0.75], ["Ga", "4b", 0.5, 0.5, 0.5]], "relaxed_in": "r²SCAN", "starting_structure": "a calculated one from the Alexandria database"}, "ground_state": {"method": "r²SCAN", "program": "dft", "energy_above_hull_meV_per_atom": 11, "magnetic_order": "ferromagnetic"}, "notes_on_the_results": {"notes": ["The mean plasma frequency is 0.95 eV for the majority spin and 0.93 eV for the minority spin, which add in squares. In these sums the two spins have 0.03 and 0.08 states per eV and atom, with root-mean-square velocities of 4.04 and 2.54 × 10⁵ m/s. With one relaxation time, the current's spin polarisation is 2%, in favour of the majority spin.", "In this method it has few carriers, whose number rests on a slight overlap of the bands, so these figures are only rough."]}, "run_times": {"this_property": ["r²SCAN single point with band energies, 3 runs (4 atoms, 15×15×15 k-mesh, spin-polarised): from 39 s (bands at 56 k-points) to 63 s (bands at 320 k-points) on 4 vCPUs (Intel Xeon), summing to 2.5 min.", "BoltzTraP2, band interpolation and Boltzmann transport, 2 runs (4 atoms, 4 bands): 4 s (56 irreducible k-points) and 4 s (120 irreducible k-points) on 4 vCPUs (Intel Xeon).", "Together these used 10 vCPU-minutes."]}}